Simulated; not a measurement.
{"formula": "HfZr2NiIr2Al3", "space_group": "Amm2", "property": "relaxed structure and formation energy", "method": {"name": "r²SCAN", "program": "dft", "known_error": "On alloys and other crystals with few anions or none in our tests, it missed measured formation enthalpies by 0.05 eV per atom and volumes by 1.5% on average. Its competing phases and elements may have used any of our builds. Put on one zero, their energies agreed within 0.13 meV per atom in nine of ten, but about one magnetic run in fifty ended in another state."}, "notes": ["A learned potential took the relaxation's first steps, and DFT finished it. No distortion of lower symmetry was looked for, except any that an order of spins or orbitals brings, so the crystal may be unstable against one.", "The values with spin–orbit coupling rest on a further run, with no atom moved. All the others leave it out.", "The hull is built from a list of measured and predicted phases of these elements, in the same method. Most of those were relaxed by a learned potential and then loosely by DFT, which in a few left the potential's cell as it was.", "In our tests the cohesive energies of 22 transition metals missed by 0.4 eV per atom on average, and a compound carries its elements' errors in proportion.", "The states at the Fermi level are averaged over about 0.1 eV.", "A label such as Al1 counts that element's sites, in the structure's order.", "The formation energy is relative to hcp Hf, ω-Zr (lower in r²SCAN than its usual form), ferromagnetic fcc Ni, fcc Ir and fcc Al.", "Our list of phases has no other structure of this formula, so none was compared."], "structure": {"cell": {"a": 3.451, "b": 12.263, "c": 7.109}, "sites": [["Hf", "2a", 0, 0, 0], ["Zr", "4d", 0, 0.2021, 0.3944], ["Ni", "2a", 0, 0, 0.5981], ["Ir", "4e", 0.5, 0.1654, 0.0959], ["Al", "2b", 0.5, 0, 0.3503], ["Al", "4e", 0.5, 0.1228, 0.7206]], "relaxed_in": "r²SCAN", "before_relaxation": {"source": "a calculated one from the Open Quantum Materials Database", "space_group": "Amm2", "cell": {"a": 3.49, "b": 12.262, "c": 7.135}, "sites": [["Hf", "2a", 0, 0, 0], ["Zr", "4d", 0, 0.2019, 0.3938], ["Ni", "2a", 0, 0, 0.5977], ["Ir", "4e", 0.5, 0.1644, 0.0947], ["Al", "2b", 0.5, 0, 0.3485], ["Al", "4e", 0.5, 0.1233, 0.7203]]}}, "values": {"formation_energy_eV_per_atom": -0.905, "energy_above_hull_meV_per_atom": 18, "cohesive_energy_eV_per_atom": 6.17, "band_gap_eV": 0.0, "states_at_fermi_level_per_eV_per_atom": 0.42, "unenhanced_sommerfeld_coefficient_mJ_per_K2_per_mol_of_atoms": 0.98, "density_g_per_cm3": 9.77, "volume_Å3_per_atom": 16.71, "magnetic_order": "none", "formation_energy_with_spin_orbit_eV_per_atom": -0.906, "band_gap_with_spin_orbit_eV": 0.0, "states_at_fermi_level_with_spin_orbit_per_eV_per_atom": 0.43, "dimensions_of_bonding": 3, "is_polar": true, "nearest_neighbours_Å": {"Ni–Al": 2.45, "Ir–Al": 2.72, "Hf–Ir": 2.75, "Zr–Ir": 2.77}, "neighbours": {"Hf": "4 Ir at 2.75 Å, 1 Ni at 2.86 Å, 6 Al at 3.03 Å and 2 Hf at 3.45 Å", "Zr": "4 Ir at 2.77 Å, 1 Ni at 2.87 Å, 6 Al (2 at 3.02, 2 at 3.04 and 2 at 3.05 Å) and 2 Zr at 3.45 Å", "Ni": "6 Al (4 at 2.45 and 2 at 2.47 Å), 1 Hf at 2.86 Å and 2 Zr at 2.87 Å", "Ir": "3 Al (2 at 2.72 and 1 at 2.74 Å), 2 Hf at 2.75 Å and 4 Zr at 2.77 Å", "Al1": "2 Ni at 2.47 Å (89° apart), 2 Ir at 2.72 Å, 2 Hf at 3.03 Å, 2 Al at 3.03 Å and 4 Zr at 3.04 Å", "Al2": "2 Ni at 2.45 Å (90° apart), 2 Ir at 2.72 and 2.74 Å, 2 Al at 3.01 and 3.03 Å, 4 Zr (2 at 3.02 and 2 at 3.05 Å) and 2 Hf at 3.03 Å"}, "shortest_distances_of_other_pairs_Å": {"Ni–Ni": 3.45, "Ir–Ir": 3.45, "Hf–Zr": 3.73}, "lowest_mixture_of_other_formulas": [{"formula": "Zr6Ir5Al7", "space_group": "P6_3/mcm", "share_of_atoms": 0.667, "formation_energy_eV_per_atom": -1.01, "structure_is_by_analogy": true}, {"formula": "Ni2HfAl", "space_group": "P6_3/mmc", "share_of_atoms": 0.148, "formation_energy_eV_per_atom": -0.653, "structure_is_from": "Alexandria"}, {"formula": "HfNiAl", "space_group": "P-62m", "share_of_atoms": 0.111, "formation_energy_eV_per_atom": -0.674, "structure_is_from": "the Materials Project"}, {"formula": "HfIr", "space_group": "Cmcm", "share_of_atoms": 0.074, "formation_energy_eV_per_atom": -1.053, "structure_is_by_analogy": true}], "energy_above_that_mixture_meV_per_atom": 18}, "notes_on_the_results": {"notes": ["No lower state came from starting with parallel or opposed spins."]}, "run_times": {"relaxation_and_ground_state": ["The learned potential PET-OMat, first guess at the structure, which DFT may not use (9 atoms): 11 s on 4 vCPUs (AMD EPYC).", "r²SCAN single point, 8 runs (9 atoms): from 14 s (224 k-points, light settings) to 26 s (576 k-points) on 4 vCPUs (AMD EPYC), summing to 2.6 min.", "r²SCAN single point, 5 runs (spin-polarised, light settings): from 14 s (9 atoms, 224 k-points) to 19 s (18 atoms, 112 k-points) on 16 vCPUs (AMD EPYC), summing to 83 s.", "r²SCAN relaxation, 2 runs (9 atoms): 15 s (256 k-points, 6 steps) and 22 s (576 k-points, 5 steps) on 16 vCPUs (AMD EPYC).", "r²SCAN single point with band energies (9 atoms, 288 k-points, bands at 228 k-points): 16 s on 16 vCPUs (AMD EPYC).", "r²SCAN single point with density of states (9 atoms, 144 k-points, 1,152-point k-mesh for the density of states): 10 s on 16 vCPUs (AMD EPYC).", "r²SCAN+SOC single point with density of states (9 atoms, 144 k-points, 1,152-point k-mesh for the density of states): 35 s on 16 vCPUs (AMD EPYC).", "Together these used 59 vCPU-minutes."]}}